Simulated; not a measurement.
{"material": "amorphous C₄₈N₂₃Si₂₁H₈ at 2.796 g/cm³", "family": "covalent amorphous films", "design": {"base": "C", "second": "H", "second_percent": 8, "third": "Si", "third_percent": 21, "fourth": "N", "fourth_percent": 23, "packing": 92}, "nominal_atomic_percent": {"C": 48.0, "H": 8.0, "N": 23.0, "Si": 21.0}, "method": "Learned potentials (NEPs) cooled 6 melts of about 106 atoms (starting temperature 4000 K) at 8.8 K/ps, at the design's density. Of several coolings of each, the amorphous one of lowest energy was annealed by the learned potential PET-MAD. The amorphous ones were 5 from NEP89. r²SCAN+rVV10 then relaxed each glass's atoms at 0 K. Springs hindered gas molecules from forming while it was hot, and where there is Si they also hinder any O from bonding to C or H. The density is an input. So fast a quench leaves far more dangling bonds than a real film has, and the composition may really crystallise or unmix. VASP then calculated the cells in r²SCAN+rVV10 at one k-point, without spin. A cell counts as relaxed if no force is over 0.15 eV/Å. A learned potential proposes how the ions follow a strain or a field, and directions in which it slides are pinned. That can leave one cell's modulus a fifth too high. The moduli are Voigt's averages, an upper bound. Neighbours are counted within 0.4 Å of the sum of their covalent radii but not across four-membered rings, and their means are over the atoms other than hydrogen. The mean bond length averages each kind of bond's median, and leaves out bonds to hydrogen. The formation energy is from the elements' crystals and molecules, whose runs had their own cutoff and k-meshes, with no correction. The electrons' responses are plain r²SCAN's. The spectrum is of independent electrons on a finer mesh, with the empty bands raised by HSE06's shift. The index is at 633 nm, from ε∞ in a finite field, with that spectrum's dispersion. A defect's absorption can pull a cell's index below √ε∞.", "check_against_measurements": {"summary": "Against measurements on deposited films, at their measured densities, this method's mean error, and its root-mean-square error in a change, were: Young's modulus 15% high and 31% (9 cases, and 4 with no value); index 31% high and 76% (10 cases, and 7 with no value); dielectric constant κ 4% low and 23% (13 cases, and 1 with no value). Over amorphous materials of all sorts, they were 1% high and 2% for 50 bond lengths, and 1% high and 13% for 53 coordination numbers. The index did no better than predicting no change. No formation energy or thermal conductivity was compared.", "properties": {"Young's modulus": {"bar": "missed, with an error in a change of 31%, against a bar of 22% and 143% for predicting no change", "least_change_taken_as_resolved": "37%"}, "dielectric constant κ": {"bar": "missed, with an error in a change of 23%, against a bar of 15% and 40% for predicting no change", "least_change_taken_as_resolved": "27%"}, "mean bond length": {"bar": "missed, with an error in a change of 2.7% among films, against a bar of 2% and 22% for predicting no change", "least_change_taken_as_resolved": "4%"}, "mean coordination number": {"bar": "missed, with an error in a change of 13% (15% among films), against a bar of 10% and 69% for predicting no change", "least_change_taken_as_resolved": "17%"}}, "failed": {"refractive index": "an error in a change of 76%, against a bar of 3.5% and 18% for predicting no change"}}, "caution": "Some of these results are doubtful; see the notes after them.", "density_g_per_cm3": {"mean": 2.796, "standard_error": 0.0, "cells": 5}, "youngs_modulus_gpa": {"mean": 275.789, "standard_error": 1.736, "cells": 5}, "mean_coordination": {"mean": 3.324, "standard_error": 0.016, "cells": 5}, "mean_bond_length_angstrom": {"mean": 1.617, "standard_error": 0.004, "cells": 5}, "formation_energy_ev_per_atom": {"mean": -0.156, "standard_error": 0.013, "cells": 5}, "pressure_gpa": {"mean": 7.35, "standard_error": 0.681, "cells": 5}, "reuss_lower_bound_on_youngs_modulus_gpa": 238.002, "neighbours": {"C": {"C": {"number": 2.622, "median_distance_angstrom": 1.437}, "H": {"number": 0.126, "median_distance_angstrom": 1.087}, "N": {"number": 0.059, "median_distance_angstrom": 1.422}, "Si": {"number": 0.402, "median_distance_angstrom": 1.868}}, "H": {"C": {"number": 0.762, "median_distance_angstrom": 1.087}, "N": {"number": 0.19, "median_distance_angstrom": 1.016}, "Si": {"number": 0.048, "median_distance_angstrom": 1.445}}, "N": {"C": {"number": 0.123, "median_distance_angstrom": 1.422}, "H": {"number": 0.066, "median_distance_angstrom": 1.016}, "Si": {"number": 2.77, "median_distance_angstrom": 1.722}}, "Si": {"C": {"number": 0.911, "median_distance_angstrom": 1.868}, "N": {"number": 3.018, "median_distance_angstrom": 1.722}, "Si": {"number": 0.036, "median_distance_angstrom": 2.369}}}, "notes_on_the_results": {"known_limit": "A later test found that the cells of amorphous C₄₈N₂₃Si₂₁H₈ at 2.796 g/cm³ (a packing of 92) have partly unmixed. On average, C is 68% of the atoms in a cell's richer half and 24% in the other, where a random mix would give about 56% and 40%. The means over the cells may therefore depend on their size, and needn't be a uniform film's. ", "remarks": ["1 of the 6 melts ended with crystallites or stacked layers, and is left out.", "Cell 1 gave no response to a field. Its ε∞ was very uneven or far too large, as a level in the gap can make it, and is left out.", "Cell 2 gave no response to a field. Its ε∞ was very uneven or far too large, as a level in the gap can make it, and is left out.", "Cell 3 gave no response to a field. Its ε∞ was very uneven or far too large, as a level in the gap can make it, and is left out.", "HSE06's highest filled and lowest empty levels at Γ, which may be a defect's, lie 0.62, 0.51, 0.90 eV apart in the cells. It puts the six levels on each side of the gap 0.60 eV further apart, on average, than r²SCAN does."]}, "run_times": ["melt and quenches on learned NEPs in LAMMPS, and an anneal on PET-MAD-S 1.6, 6 runs (104 to 109 atoms): 3,231 to 4,633 s each on 4 vCPUs (AMD EPYC, Intel Xeon).", "r²SCAN+rVV10 relaxation in VASP, 5 runs (104 to 109 atoms): 252 to 486 s each on 16 vCPUs (AMD EPYC).", "r²SCAN response to a field in VASP, 3 runs (104 to 109 atoms): 1,887 to 2,134 s each on 16 vCPUs (AMD EPYC).", "r²SCAN+rVV10 force constants in VASP, 3 runs (104 to 109 atoms): 341 to 446 s each on 16 vCPUs (AMD EPYC).", "r²SCAN+rVV10 elastic constants in VASP, 5 runs (104 to 109 atoms): 425 to 917 s each on 16 vCPUs (AMD EPYC, Intel Xeon).", "HSE06 levels in VASP, 3 runs (104 to 109 atoms): 82 to 109 s each on 16 vCPUs (AMD EPYC, Intel Xeon).", "r²SCAN optical spectrum in VASP, 3 runs (104 to 109 atoms): 266 to 399 s each on 16 vCPUs (AMD EPYC)."]}